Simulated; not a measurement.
{"title": "HF breaking the Si–Si back bond of (*Ge)(*Si)(*SiH)SiF, on Si(100)-(2×1), with one H on each dimer atom", "sort": "cleavage of a back bond", "process": "chemical etching, by neutral molecules or atoms in a vacuum, with no ions, light or solvent", "equation": "(*Ge)(*Si)(*SiH)SiF + HF(g) → (*Ge)(*SiH)SiF₂ + *SiH", "notation": "A star marks an atom that is bound to the rest of the solid, a dot a dangling bond, and (g) one molecule or atom in the gas.", "surface": "Si(100)-(2×1), with one H on each dimer atom. Ge took the place of one of the Si atoms that bind the reacting atom to the solid. On the reacting Si atom, F took the place of H.", "molecules": ["HF, hydrogen fluoride"], "series": [{"series": "A molecule breaks one of a surface atom's bonds (the etchant: HF; the surface: Si(100)-(2×1), with one H on each dimer atom; the site: 1; the bond: to *Si (a back bond); the atom's end groups: F; the atom's bonds to the solid: 3; the atom's replaced neighbours: 1 Ge)", "what_changes": "the proton's relay", "here": "none"}, {"series": "A molecule breaks one of a surface atom's bonds (the etchant: HF; the proton's relay: none; the surface: Si(100)-(2×1), with one H on each dimer atom; the site: 1; the atom's end groups: F; the atom's bonds to the solid: 3; the atom's replaced neighbours: 1 Ge; the kind of bond: one to the solid)", "what_changes": "the bond", "here": "to *Si (a back bond)"}, {"series": "A molecule breaks one of a surface atom's bonds (the etchant: HF; the proton's relay: none; the surface: Si(100)-(2×1), with one H on each dimer atom; the site: 1; the atom's end groups: F; the atom's bonds to the solid: 3; the kind of bond: one to the solid)", "what_changes": "the atom's replaced neighbours, and where an atom has unlike bonds the one that breaks", "here": "1 Ge, bond to *Si (a back bond)"}], "method": {"slab": "The slab was cut from the bulk crystal, with 7 atomic layers and an H-capped back. The lowest 2 layers and their H are held. For this record DFT relaxed all but the 32 held atoms of the slab's 80 (GeSi₅₅H₂₃F), in a periodic cell of 10.87 by 10.87 Å at 90° (1.18 nm²) that is 25 Å high.", "dft": "Plane-wave PAW DFT, with a cutoff of 570 eV (around which the plane waves fade out), a 2×2 mesh of k-points shifted from Γ by 0.5 and 0.5 of a step, Gaussian smearing of 0.01 eV and a dipole correction. Each gas is one molecule in a box, at the same cutoff. Structures were converged on r²SCAN+rVV10's own forces, to 0.03 eV/Å unless a doubt says otherwise, by our optimiser, in which a learned potential only chooses the next point. Each energy is then a single point with a search for lower electronic states, magnetic ones included. The values in HSE06-D3(BJ), rev-vdW-DF2, RPBE and ωB97M-V are such single points on r²SCAN+rVV10's structures, and not those methods' own minima or saddles. RPBE has no dispersion term, so can put a state that dispersion binds, as it does a large adsorbed molecule, far too high.", "search": "Paths were searched with the potential PET-MAD (PET-MAD-S 1.6, learned from r²SCAN without spin), with D3(BJ) added. From 1 choice of reacting atoms it relaxed 97 poses with the bonds half made, tried to climb from 3 of them to saddles, and drove the bonds from 10 other starts, and found 13 paths, repeats included. 2 of the lowest paths were then tried in DFT. The record gives one that runs downhill from the gas if there is one, and otherwise the lowest, preferring those without side reactions. Each saddle has a negative curvature in DFT, and was followed down on both sides. A lower path, or another reaction altogether, may exist. Any barrier between the gas and the path's start wasn't searched for in DFT. Beside those counts, a second search from 23 new starts, with another learned potential, offered DFT one further path. The path that is given came from it. The lowest product was also sought by a second search, from new starts.", "clusters": "A value “on a cluster” is the slab's in ωB97M-V, plus the named method's less ωB97M-V's on H16F2GeSi8, which is cut from each structure around the reacting atoms, with H on its 12 cut bonds. A gas is its own cluster. Those runs are the DFT code's, all-electron and scalar-relativistic, with the functionals in x2c-TZVPPall with added diffuse functions, and with no counterpoise correction. CCSD(T) is on restricted Hartree–Fock orbitals, with a frozen core and frozen natural orbitals, in x2c-TZVPPall, and MP2 adds the step to x2c-QZVPPall with diffuse functions, without extrapolating. Whatever the cluster leaves out, such as most of a molecule's binding by dispersion, stays the hybrid's. As a test of the cut, the change from r²SCAN+rVV10 to ωB97M-V in the barrier differs by 0.02 eV between cluster and slab, or 1% of that value.", "zero_point_terms": "They are harmonic, from the vibrations of 12 atoms at and around the reacting bonds, with all the others held.", "warnings": "The optimiser's points go through the program's interface for dynamics, which can warn of a trajectory's energy whenever the search jumps to an unrelated structure. A real change of electronic state at a given structure shows against its single point, and is then listed as a doubt."}, "known_errors": ["Where 17 saddles from the same search were set against experiments, mostly for small molecules on silicon and metals, r²SCAN+rVV10's energy from the gas was off by 0.38 eV on average (70% of their mean size), and too low in 16. Against seven measured activation energies of eliminations from silanes, halodisilanes and germanes in the gas, r²SCAN+rVV10 with zero-point terms was off by 0.18 eV on average (8%), and missed our mark on the changes between like reactions (0.28 eV off, or about 100% of their mean size). On those molecules ωB97M-V (7%) and CCSD(T) (5%) met our marks. The highest step of one atom's removal didn't predict the measured activation energies of eight whole etches of Si and SiO₂, and missed our mark. Three of those, all by halogens or their atoms, had a stage for which no path to a stable product was found, and the other five were off by 0.8 eV on average (about 80%).", "In a random 44 steps with a whole barrier, a harder search from another seed moved that by a mean 0.04 eV (3%), and lowered no highest saddle by over 0.05 eV, but in two it found only a barrier 0.3 or 0.5 eV (5 or 48%) higher. Of eight with a partial or stray path, it lowered one by 1.05 eV (75% of those barriers' mean). Of 11 with no barrier, it gave a saddle in one. ", "Energies are electronic ones, extrapolated to no smearing, with no zero-point, thermal or entropy terms and no spin–orbit coupling. They hold for this slab and coverage, and the slab's size wasn't varied for this case."], "doubts": ["This is the flat monohydride, whereas a wafer that was last cleaned in HF is rougher and richer in H."], "reacting_bonds": {"mechanism_searched": "The reacting Si atom gains F, and the Si atom from which it parts gains H.", "site_and_mechanism": "directly", "bonds_to_form": ["Si49–F81", "Si41–H82"], "bonds_to_break": ["F81–H82", "Si49–Si41"]}, "outcome": "One saddle was found on the path.", "values": [{"quantity": "barrier", "definition": "The energy of the saddle less that of the path's start.", "eV": {"r²SCAN+rVV10": 1.56, "CCSD(T) on a cluster": 1.9, "HSE06-D3(BJ)": 1.71, "rev-vdW-DF2": 1.52, "RPBE": 1.59, "ωB97M-V": 1.77}, "agreement": "The slab's 4 methods with dispersion span 0.25 eV, or 16% of r²SCAN+rVV10's value.", "zero_point_term_to_add_eV": {"r²SCAN+rVV10": -0.12}}, {"quantity": "saddle's energy from the gas", "definition": "The energy of the saddle less that of the reactants apart. It's negative where the saddle lies below the gas's level.", "eV": {"r²SCAN+rVV10": 1.18, "CCSD(T) on a cluster": 1.56, "HSE06-D3(BJ)": 1.39, "rev-vdW-DF2": 1.18, "RPBE": 1.52, "ωB97M-V": 1.4}, "agreement": "The slab's 4 methods with dispersion agree on the sign, and span 0.22 eV, or 19% of r²SCAN+rVV10's value. RPBE, without dispersion, has the same sign as r²SCAN+rVV10.", "zero_point_term_to_add_eV": {"r²SCAN+rVV10": -0.05}}, {"quantity": "reverse barrier", "definition": "The energy of the saddle less that of the path's end.", "eV": {"r²SCAN+rVV10": 2.08, "CCSD(T) on a cluster": 2.37, "HSE06-D3(BJ)": 2.06, "rev-vdW-DF2": 1.96, "RPBE": 1.9, "ωB97M-V": 2.32}, "agreement": "The slab's 4 methods with dispersion span 0.36 eV, or 17% of r²SCAN+rVV10's value.", "zero_point_term_to_add_eV": {"r²SCAN+rVV10": -0.08}}, {"quantity": "adsorption energy", "definition": "The energy of the path's start less that of the reactants apart. It's negative where the gas binds, before it reacts. Only places near the reacting sites were searched.", "eV": {"r²SCAN+rVV10": -0.38, "CCSD(T) on a cluster": -0.34, "HSE06-D3(BJ)": -0.32, "rev-vdW-DF2": -0.34, "RPBE": -0.06, "ωB97M-V": -0.37}, "agreement": "The slab's 4 methods with dispersion agree on the sign, and span 0.06 eV, or 16% of r²SCAN+rVV10's value. RPBE, without dispersion, has the same sign as r²SCAN+rVV10.", "zero_point_term_to_add_eV": {"r²SCAN+rVV10": 0.07}}, {"quantity": "reaction energy", "definition": "The energy of the path's end less that of the reactants apart. It's negative where the step releases energy. The product is the minimum in which this path ends, and may not be the lowest.", "eV": {"r²SCAN+rVV10": -0.9, "CCSD(T) on a cluster": -0.81, "HSE06-D3(BJ)": -0.67, "rev-vdW-DF2": -0.78, "RPBE": -0.38, "ωB97M-V": -0.92}, "agreement": "The slab's 4 methods with dispersion agree on the sign, and span 0.25 eV, or 28% of r²SCAN+rVV10's value. RPBE, without dispersion, has the same sign as r²SCAN+rVV10.", "zero_point_term_to_add_eV": {"r²SCAN+rVV10": 0.02}}], "rate_constants": {"about": "log₁₀ of rates in s⁻¹ over one saddle at one site, by harmonic transition-state theory. Each takes its method's energies, and r²SCAN+rVV10's quantum vibrations of the atoms that the zero-point terms cover, with those under 50 cm⁻¹ raised to that. The spread is that of the methods with dispersion. It isn't the whole error, since tunnelling, other paths, anharmonic motion and the other atoms' entropy are left out. None is given where a barrier is too low for the theory, or from a molecule that the method binds by under 3kT. They haven't been checked against measurements, and aren't rates of growth or etching.", "tables": [{"of": "From the gas over the saddle. It's for a free site and an ideal gas at 1 Torr, and holds while adsorbed molecules mostly desorb again. None is given where they would mostly fill the site.", "rates": [{"celsius": 25, "log10_per_second": {"r²SCAN+rVV10": -15.9, "CCSD(T) on a cluster": -22.3, "HSE06-D3(BJ)": -19.4, "rev-vdW-DF2": -15.8, "RPBE": -21.7, "ωB97M-V": -19.6}, "spread_in_decades": 6.5}, {"celsius": 250, "log10_per_second": {"r²SCAN+rVV10": -7.8, "CCSD(T) on a cluster": -11.4, "HSE06-D3(BJ)": -9.8, "rev-vdW-DF2": -7.7, "RPBE": -11.1, "ωB97M-V": -9.9}, "spread_in_decades": 3.7}, {"celsius": 600, "log10_per_second": {"r²SCAN+rVV10": -3.3, "CCSD(T) on a cluster": -5.5, "HSE06-D3(BJ)": -4.6, "rev-vdW-DF2": -3.3, "RPBE": -5.3, "ωB97M-V": -4.6}, "spread_in_decades": 2.2}]}, {"of": "From the path's start over the saddle. The molecule can desorb instead, so this doesn't rank gases by how readily they react.", "rates": [{"celsius": 25, "log10_per_second": {"r²SCAN+rVV10": -12.2, "CCSD(T) on a cluster": -17.9, "HSE06-D3(BJ)": -14.7, "rev-vdW-DF2": -11.4, "RPBE": null, "ωB97M-V": -15.7}, "spread_in_decades": 6.5}, {"celsius": 250, "log10_per_second": {"r²SCAN+rVV10": -1.7, "CCSD(T) on a cluster": -4.9, "HSE06-D3(BJ)": -3.1, "rev-vdW-DF2": -1.2, "RPBE": null, "ωB97M-V": -3.7}, "spread_in_decades": 3.7}, {"celsius": 600, "log10_per_second": {"r²SCAN+rVV10": 3.9, "CCSD(T) on a cluster": 2.0, "HSE06-D3(BJ)": 3.0, "rev-vdW-DF2": 4.2, "RPBE": null, "ωB97M-V": 2.7}, "spread_in_decades": 2.2}]}, {"of": "Backwards from the path's end over the saddle.", "rates": [{"celsius": 25, "log10_per_second": {"r²SCAN+rVV10": -21.2, "CCSD(T) on a cluster": -26.1, "HSE06-D3(BJ)": -20.9, "rev-vdW-DF2": -19.0, "RPBE": -18.1, "ωB97M-V": -25.1}, "spread_in_decades": 7.1}, {"celsius": 250, "log10_per_second": {"r²SCAN+rVV10": -6.4, "CCSD(T) on a cluster": -9.2, "HSE06-D3(BJ)": -6.2, "rev-vdW-DF2": -5.2, "RPBE": -4.6, "ωB97M-V": -8.7}, "spread_in_decades": 4.0}, {"celsius": 600, "log10_per_second": {"r²SCAN+rVV10": 1.5, "CCSD(T) on a cluster": -0.2, "HSE06-D3(BJ)": 1.6, "rev-vdW-DF2": 2.2, "RPBE": 2.6, "ωB97M-V": 0.2}, "spread_in_decades": 2.4}]}]}, "notes": ["A separate search over sites and conformers found no product of this equation alone that lies more than 0.05 eV below this path's."], "states": {"about": "All of these are r²SCAN+rVV10's, unless a key names another method. An atom's number is its place in the cell, and a bonded neighbour is any atom within about 1.3 times the sum of the covalent radii, which at a saddle can be a mere contact. Energies count from the surface before the step, with any arriving gas far away. An imaginary wavenumber is from DFT's curvature along a direction that the optimiser's model gave, so its size is a lower limit. Stiff vibrations are the harmonic ones above 1300 cm⁻¹, of the atoms around the reacting bonds alone. Bader's charges are left out where their basins were doubtful, and on a slab with covalent bonds between like atoms, where their signs can mislead. Löwdin's are on another scale, and are too positive by the electrons that their orbitals miss, as their mean shows. A slab's gap and edges are those of the whole thin slab at its k-points, surface states and underside included, so they aren't the material's own. Those points omit Γ, so they can overstate even the slab's gap, and serve only to compare states. Where a molecule has no bound empty level, its LUMO is a state of its box. The dipole is the whole cell's, and is positive where its positive end is on top.", "in_order": [{"state": "the surface before the step", "is": "a minimum", "lengths_Å": {"Si49–Si41": 2.35}, "stiff_vibrations_per_cm": [2160, 2166], "bonded_neighbours_Å": {"Si41": "Si49 2.35, Si50 2.35, Si37 2.35, Si34 2.38", "Si49": "F80 1.61, Si41 2.35, Si52 2.41, Ge48 2.39"}, "loewdin_charges_e": {"Si41": -0.03, "Si49": 0.72, "mean of all atoms": 0.04}, "gap_eV": {"r²SCAN+rVV10": 1.65, "HSE06-D3(BJ)": 2.08}, "band_edges_from_the_vacuum_eV": {"r²SCAN+rVV10": {"highest_filled": -5.41, "lowest_empty": -3.76}, "HSE06-D3(BJ)": {"highest_filled": -5.66, "lowest_empty": -3.58}}, "dipole_e_Å": -0.09}, {"state": "the arriving gas", "is": "a molecule of HF", "lengths_Å": {"F81–H82": 0.92}, "stiff_vibrations_per_cm": [4095], "bonded_neighbours_Å": {"F81": "H82 0.92", "H82": "F81 0.92"}, "loewdin_charges_e": {"F81": -0.46, "H82": 0.53, "mean of all atoms": 0.04}, "homo_lumo_gap_eV": {"r²SCAN+rVV10": 9.73, "HSE06-D3(BJ)": 10.74}}, {"state": "the path's start", "is": "a minimum", "energy_eV": -0.38, "lengths_Å": {"Si49–F81": 3.49, "Si41–H82": 3.25, "F81–H82": 0.94, "Si49–Si41": 2.34}, "stiff_vibrations_per_cm": [2160, 2176, 3779], "bonded_neighbours_Å": {"Si41": "Si49 2.34, Si37 2.35, Si50 2.35, Si34 2.38", "Si49": "F80 1.65, Si41 2.34, Si52 2.41, Ge48 2.38", "F81": "H82 0.94", "H82": "F81 0.94"}, "loewdin_charges_e": {"Si41": -0.01, "Si49": 0.67, "F81": -0.47, "H82": 0.49, "mean of all atoms": 0.04}, "gap_eV": {"r²SCAN+rVV10": 1.64, "HSE06-D3(BJ)": 2.07}, "dipole_e_Å": -0.06}, {"state": "the saddle", "is": "a saddle", "energy_eV": 1.18, "lengths_Å": {"Si49–F81": 1.95, "Si41–H82": 1.91, "F81–H82": 1.07, "Si49–Si41": 2.74}, "angles_deg": {"H82–F81–Si49": 79, "Si41–Si49–F81": 75, "F81–H82–Si41": 158, "Si49–Si41–H82": 48}, "imaginary_wavenumber_per_cm": 507, "stiff_vibrations_per_cm": [1783, 2153, 2166], "bonded_neighbours_Å": {"Si41": "Si37 2.35, Si50 2.36, Si34 2.39, Si49 2.74", "Si49": "F80 1.63, F81 1.95, Ge48 2.39, Si52 2.41, Si41 2.74", "F81": "H82 1.07, Si49 1.95", "H82": "F81 1.07"}, "loewdin_charges_e": {"Si41": -0.15, "Si49": 0.92, "F81": -0.38, "H82": 0.36, "mean of all atoms": 0.04}, "gap_eV": {"r²SCAN+rVV10": 1.59, "HSE06-D3(BJ)": 2.01}, "dipole_e_Å": -0.12}, {"state": "the path's end", "is": "a minimum", "energy_eV": -0.9, "lengths_Å": {"Si49–F81": 1.6, "Si41–H82": 1.49, "F81–H82": 2.28, "Si49–Si41": 3.55}, "stiff_vibrations_per_cm": [2155, 2163, 2177], "bonded_neighbours_Å": {"Si41": "H82 1.49, Si37 2.33, Si50 2.34, Si34 2.35", "Si49": "F81 1.60, F80 1.61, Si52 2.38, Ge48 2.44", "F81": "Si49 1.60", "H82": "Si41 1.49"}, "loewdin_charges_e": {"Si41": 0.15, "Si49": 1.23, "F81": -0.47, "H82": -0.09, "mean of all atoms": 0.04}, "gap_eV": {"r²SCAN+rVV10": 1.76, "HSE06-D3(BJ)": 2.2}, "dipole_e_Å": -0.17}]}, "structures": {"about": "Positions in Å of the reacting groups and the atoms that hold them, with the vacuum along +z. The minima and saddles are r²SCAN+rVV10's. The slab is periodic in its plane, so two bonded atoms may be printed a cell apart.", "the path's start": "Si34 2.71 8.16 12.49; Si37 5.44 5.43 12.23; Si41 4.17 6.74 13.71; Ge48 1.41 4.01 13.75; Si49 3.28 4.93 14.90; Si50 5.96 7.64 14.95; Si52 4.96 3.20 14.95; F80 2.89 5.39 16.43; F81 2.63 8.01 16.39; H82 2.70 7.10 16.59", "the saddle": "Si34 2.73 8.15 12.49; Si37 5.41 5.40 12.27; Si41 4.13 6.69 13.76; Ge48 1.39 4.00 13.75; Si49 3.15 4.60 15.25; Si50 5.96 7.66 14.91; Si52 5.05 3.16 14.97; F80 2.64 3.83 16.59; F81 2.94 6.18 16.38; H82 3.36 6.61 15.50", "the path's end": "Si34 2.71 8.22 12.40; Si37 5.43 5.42 12.21; Si41 4.19 6.84 13.59; Ge48 1.41 3.96 13.91; Si49 3.09 4.18 15.67; Si50 5.92 7.65 14.95; Si52 5.08 3.04 15.01; F80 2.56 3.14 16.78; F81 3.22 5.50 16.55; H82 3.26 5.93 14.32"}, "run_times": ["r²SCAN+rVV10 relaxation, with the learned potential PET-MAD choosing the steps, 6 runs (80 to 82 atoms): 33 to 175 s each on 16 vCPUs (AMD EPYC, AMD EPYC 9755, Intel Xeon).", "r²SCAN+rVV10 single point, with a search for lower electronic states, 9 runs (80 to 82 atoms): 52 to 239 s each on 16 vCPUs (AMD EPYC, Intel Xeon).", "search for the step's paths with the learned potential PET-MAD and D3(BJ) (82 atoms): 1,073 s on 16 vCPUs (AMD EPYC).", "starts for a second search with the learned potential PET-MAD and D3(BJ) (82 atoms): 388 s on 8 vCPUs (AMD EPYC).", "searches for saddles and their ends with a learned potential, and not DFT (82 atoms): 30 s on one shared H100.", "single points on a second search's paths with the learned potential PET-MAD and D3(BJ) (82 atoms): 30 s on 4 vCPUs (AMD EPYC).", "r²SCAN+rVV10 relaxation of a molecule in the DFT code, with the learned potential PET-MAD choosing the steps (2 atoms): 11 s on 8 vCPUs (AMD EPYC).", "r²SCAN+rVV10 single point of a molecule in the DFT code, with a search for lower electronic states (2 atoms): 17 s on 8 vCPUs (AMD EPYC).", "r²SCAN+rVV10 search for saddles and their ends in the DFT code, with the learned potential PET-MAD choosing the steps (82 atoms): 1,220 s on 16 vCPUs (AMD EPYC 9755).", "search for the lowest product with the learned potential PET-MAD and D3(BJ) (82 atoms): 171 s on 16 vCPUs (AMD EPYC).", "first guesses at the step's saddles with the learned potential PET-MAD and D3(BJ) (82 atoms): 223 s on 16 vCPUs (AMD EPYC).", "relaxations with a learned potential, and not DFT (82 atoms): 17 s on one shared H100.", "checks of the proposed structures with the learned potential PET-MAD and D3(BJ) (82 atoms): 16 s on 8 vCPUs (Intel Xeon).", "rev-vdW-DF2 single point of a molecule in the DFT code, with a search for lower electronic states (2 atoms): 9 s on 8 vCPUs (AMD EPYC).", "RPBE single point of a molecule in the DFT code, with a search for lower electronic states (2 atoms): 6 s on 8 vCPUs (AMD EPYC).", "HSE06-D3(BJ) single point of a molecule in the DFT code, with a search for lower electronic states (2 atoms): 12 s on 8 vCPUs (AMD EPYC).", "ωB97M-V single point of a molecule in the DFT code, with a search for lower electronic states (2 atoms): 30 s on 8 vCPUs (AMD EPYC).", "rev-vdW-DF2 single point, with a search for lower electronic states (80 atoms): 38 s on 16 vCPUs (AMD EPYC).", "RPBE single point, with a search for lower electronic states (80 atoms): 64 s on 16 vCPUs (Intel Xeon).", "HSE06-D3(BJ) single point, with a search for lower electronic states (80 atoms): 15 s on one H200.", "ωB97M-V single point, with a search for lower electronic states (80 atoms): 33 s on one H200.", "rev-vdW-DF2 single points on 3 structures in the DFT code, with a search for lower electronic states (82 atoms): 302 s on 16 vCPUs (Intel Xeon).", "RPBE single points on 3 structures in the DFT code, with a search for lower electronic states (82 atoms): 262 s on 16 vCPUs (Intel Xeon).", "HSE06-D3(BJ) single points on 3 structures in the DFT code, with a search for lower electronic states (82 atoms): 1,054 s on 16 vCPUs (Intel Xeon).", "ωB97M-V single points on 3 structures in the DFT code, with a search for lower electronic states (82 atoms): 4,654 s on 16 vCPUs (Intel Xeon).", "r²SCAN+rVV10 force constants by finite differences in the DFT code, 4 runs (80 to 82 atoms): 580 to 1,465 s each on 16 vCPUs (AMD EPYC, Intel Xeon).", "r²SCAN+rVV10 force constants by finite differences in the DFT code (2 atoms): 25 s on 8 vCPUs (AMD EPYC).", "single points of a molecule or a capped cluster in HSE06-D3(BJ), ωB97M-V, r²SCAN+rVV10, in a triple-zeta basis, in the DFT code, 5 runs (2 to 27 atoms): 3 to 84 s each on 8 vCPUs (AMD EPYC, Intel Xeon).", "CCSD(T) of a molecule or a capped cluster in a triple-zeta basis, with MP2 in a quadruple-zeta one, in the DFT code, 4 runs (25 to 27 atoms): 188 to 548 s each on 32 vCPUs (AMD EPYC, Intel Xeon).", "CCSD(T) of a molecule or a capped cluster in a triple-zeta basis, with MP2 in a quadruple-zeta one, in the DFT code (2 atoms): 4 s on 8 vCPUs (AMD EPYC)."]}